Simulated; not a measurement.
{"formula": "La2FeRhSi2", "space_group": "P-4m2", "property": "magnetocrystalline anisotropy and orbital moments", "method": {"name": "r²SCAN with spin–orbit coupling, in the projected form, by second variation, summed by tetrahedra", "program": "dft", "known_error": "On 20 ferromagnetic metals in our tests, given their measured structures and orders, it had the measured easy direction for 16 and the anisotropy constant within a factor of two for 10, but another order can reverse its sign. r²SCAN has no unique form for spins that can tilt. On 60 random magnets with small cells, in the DFT code but with smearing, older PAW data and coarser k-meshes, the spin–orbit part in its multicollinear form, which we trust less, differed from the projected form's by a median of 21%, and had the other sign for 6. In the projected form, second variation came within 10% of self-consistent runs for 56 of the 58 of those that had both."}, "notes": ["These values belong to the calculated collinear order, which may well not be the real one, and another order would have others.", "In the calculated order, spins are opposed in all of the Fe–Fe pairs at 4.24 Å and in none at 6.00 Å. The real crystal's pattern can be another.", "The anisotropy is for 0 K, and includes the dipolar energy. We haven't tested the orbital moments against measurements.", "The remaining notes are on the crystal's structure and ground state.", "r²SCAN puts the magnetic metals Cr, Fe and Co too low in energy beside many of their compounds, so one that has been made can seem unstable, most of all where that element is among its competing phases.", "r²SCAN can give a metal moments that are too large, or that the real one lacks, and can choose the wrong order."], "structure": {"cell": {"a": 4.243, "c": 7.01}, "sites": [["La", "2g", 0, 0.5, 0.3178], ["Fe", "1a", 0, 0, 0], ["Rh", "1b", 0.5, 0.5, 0], ["Si", "2g", 0, 0.5, 0.8296]], "relaxed_in": "r²SCAN", "starting_structure": "a calculated one, made by putting other elements into a structure from the Materials Project or the Crystallography Open Database and relaxing it with the learned potential PET-OMat"}, "values": {"anisotropy_constant_MJ_per_m3": -0.53, "anisotropy_energy_meV_per_magnetic_atom": -0.42, "easy_plane_at_right_angles_to": "c", "direction_is_clear_of_the_k_point_error": true, "orbital_moments_μB": {"spins along c": {"Fe": 0.036}, "spins along a": {"Fe": 0.065}}}, "ground_state": {"method": "r²SCAN", "program": "dft", "energy_above_hull_meV_per_atom": 74, "magnetic_order": "antiferromagnetic"}, "notes_on_the_results": {"notes": ["Spin–orbit coupling is added to the collinear state by second variation. In r²SCAN the spin moments within atomic spheres are Fe ±2.30 μB.", "The spins lie in the plane at right angles to c. Along c they cost 0.42 meV per magnetic atom more, so K = −0.53 MJ/m³, to within about 0.03 from the k-points and how they are summed.", "In meV per magnetic atom, the energy along a less that along c is made of −0.379 from spin–orbit coupling in second variation with smearing, −0.046 from removing the smearing and +0.006 from the dipolar fields between the atoms (without a sample's shape). Half the change in each element's spin–orbit energy is La −0.131, Fe −0.442, Rh +0.172, Si +0.004. That splits what two elements cause together equally between them, and would add up to the first part if second order were exact.", "Orbital moments are means over a site's atoms, projected on orthogonalised (Löwdin) atomic orbitals, in second variation, and positive where parallel to the atom's spin.", "The dipolar part is summed over the spin density of the run without spin–orbit coupling. It leaves out each atom's field on itself, taking an atom to be all the points that lie nearest to it. With touching spheres as the atoms, it would be +0.00 meV per magnetic atom, in place of +0.01.", "In its projected form, r²SCAN sees the spin density only along the direction that is being tested, so a tilt of the spins away from that direction has no exchange field.", "The finest k-mesh has 1,728 points. The directions' energies are summed on it by tetrahedra, which have no smearing but converge more slowly with the k-mesh. The density, the spin and orbital moments and the elements' shares have a Gaussian smearing of 0.1 eV. The PAW data and the cutoff, of 561 eV, are the defaults of the DFT code."]}, "run_times": {"this_property": ["r²SCAN single point (12 atoms, 216 k-points, spin-polarised): 82 s on 4 vCPUs (Intel Xeon).", "NumPy and SciPy, dipolar sum over the spin density: 11 s on 4 vCPUs (Intel Xeon).", "r²SCAN single point with force-theorem magnetic anisotropy, continued from the converged state (12 atoms, 216 k-points, 1,728-point k-mesh for the non-self-consistent bands, spin-polarised): 7.2 min on 4 vCPUs (Intel Xeon).", "Together these used 35 vCPU-minutes."]}}